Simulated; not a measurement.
{"series": "Ru(EtCp)2* → Ru(cyclo[C(CH2CH3)CCHCHCH])(EtCp)* + H* (EtCp is ethylcyclopentadienyl, C7H9) on Ru(10-15)", "what_changes": "the layer that covers the face", "about": "These values are gathered from the members' own records, and the series may have further members that aren't given here. A pair of members is compared in the methods that have both. The methods disagree on it if two put it in opposite orders, each by more than any stated margin, and it's otherwise too close to tell if one is within that margin. Signs are counted likewise. A percentage is null where the mean size is within the margin. Agreement between methods doesn't show that they're right.", "quantities": [{"quantity": "the top above the free molecule, in eV", "methods_and_checks": ["Plane-wave PAW DFT. rev-vdW-DF2 made the structures and vibrations, from starts that learned potentials proposed, and r²SCAN+rVV10, optB88-vdW and RPBE are single points on those structures. optB88-vdW is close kin to rev-vdW-DF2, so their agreement shows little. RPBE has no dispersion, so it binds large fragments too weakly, to the slab and to each other. A star marks what is adsorbed. Energies are electronic, with no zero-point energy unless they say so. PET-MAD ran with D3 dispersion. A covered cell keeps its whole layer, and no barrier to getting through that is counted. Against 15 barriers of small molecules on Ru, Rh, Ir and NiAl, derived from measurements (three are those of functionals that match molecular beams, one of them RPBE), the mean absolute error was 0.41 eV (46% of the mean size) in rev-vdW-DF2, 0.50 (55%) in r²SCAN+rVV10, 0.35 (39%) in optB88-vdW and 0.16 (18%) in RPBE. On average rev-vdW-DF2 put the 7 from the gas 0.56 eV (77%) too low, the 5 splittings on the surface 0.29 eV (31%) too low and the 3 recombinations 0.28 eV (22%) too high. In rev-vdW-DF2, 29 differences between them of over 0.2 eV (0.87 on average) were 58% off, and 86% had the right sign. So rev-vdW-DF2 missed our pass mark (0.2 eV and 25%, with differences under 50% off and 85% right in sign). RPBE met it. Trends between faces are barely tested. No measured case had a halogen, a precursor or a large ligand, or was on Mo or a silicide. That check is of clean faces. Among spectators only two values were checked, water's binding among O on Ru and CO's barrier to burning among O on Rh (with 0.44 of a layer, against the measured 0.5), and the mean absolute error was 0.18 eV (20% of the mean size) in rev-vdW-DF2, 0.33 (37%) in r²SCAN+rVV10, 0.18 (21%) in optB88-vdW and 0.27 (30%) in RPBE. These are too few for a pass."], "members": [{"member": "none", "rev-vdW-DF2": -2.51, "r²SCAN+rVV10": -3.02, "optB88-vdW": -2.41, "RPBE": 0.31}, {"member": "(EtCp)*, 2 in the cell, or 1.2 a nm² (EtCp is ethylcyclopentadienyl, C7H9)", "note": "Its own record lists doubts.", "rev-vdW-DF2": -2.09, "r²SCAN+rVV10": -2.5, "optB88-vdW": -1.99, "RPBE": 1.2}, {"member": "CO*, 10 in the cell, or 5.9 a nm²", "note": "Its own record lists doubts.", "rev-vdW-DF2": -2.75, "r²SCAN+rVV10": -3.26, "optB88-vdW": -2.8, "RPBE": 0.98}, {"member": "NH*, 10 in the cell, or 5.9 a nm²", "note": "Its own record lists doubts. ", "rev-vdW-DF2": -0.95, "r²SCAN+rVV10": -1.4, "optB88-vdW": -0.91, "RPBE": 2.14}, {"member": "O*, 10 in the cell, or 5.9 a nm²", "note": "Its own record lists doubts. ", "rev-vdW-DF2": -1.33, "r²SCAN+rVV10": -1.56, "optB88-vdW": -1.51, "RPBE": 1.41}, {"member": "H*, 20 in the cell, or 11.8 a nm²", "note": "Its own record lists doubts.", "rev-vdW-DF2": -0.84, "r²SCAN+rVV10": -1.29, "optB88-vdW": -0.52, "RPBE": 2.7}], "agreement": {"margin": 0.05, "all methods but RPBE": {"on_each_member's_sign": {"agree": 6, "disagree": 0}, "on_each_pair's_order": {"agree": 15, "disagree": 0}}, "all methods": {"on_each_member's_sign": {"agree": 0, "disagree": 6}, "on_each_pair's_order": {"agree": 14, "disagree": 1}}, "r²SCAN+rVV10 against rev-vdW-DF2": {"on_each_member's_sign": {"agree": 6, "disagree": 0}, "on_each_pair's_order": {"agree": 15, "disagree": 0}, "mean_difference": -0.427, "mean_absolute_difference_as_percent_of_the_mean_size": 24.5, "mean_absolute_difference_in_changes_between_members_as_percent_of_their_mean_size": 11.3}, "optB88-vdW against rev-vdW-DF2": {"on_each_member's_sign": {"agree": 6, "disagree": 0}, "on_each_pair's_order": {"agree": 15, "disagree": 0}, "mean_difference": 0.055, "mean_absolute_difference_as_percent_of_the_mean_size": 7.5, "mean_absolute_difference_in_changes_between_members_as_percent_of_their_mean_size": 20.1}, "RPBE against rev-vdW-DF2": {"on_each_member's_sign": {"agree": 0, "disagree": 6}, "on_each_pair's_order": {"agree": 14, "disagree": 1}, "mean_difference": 3.2, "mean_absolute_difference_as_percent_of_the_mean_size": 183.5, "mean_absolute_difference_in_changes_between_members_as_percent_of_their_mean_size": 48.8}}}]}